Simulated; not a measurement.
{"formula": "Cu5FeO8", "space_group": "F-43m", "property": "electric field gradients and quadrupole couplings", "method": {"name": "r²SCAN+U (U = 3 eV on Cu and 2.5 eV on Fe)", "program": "dft", "known_error": "In our tests on 74 crystals, none a known magnet or with a U, 83 quadrupole couplings lay typically 10% from the measured ones, but small ones can be far off, and in four salts with nearly degenerate d orbitals Fe's Mössbauer splittings were mostly 1.6 to 3 times too large."}, "notes": ["The gradients are for atoms at rest. Vzz is the tensor's principal value of largest size. A coupling is the size of eQVzz/h, for the isotope's tabulated quadrupole moment Q (Stone, IAEA, INDC(NDS)-0833, 2021). A site's number counts its element's sites in the structure's order.", "The gradients are those of the magnetic state, whose order, uneven filling of the orbitals or slight distortion can give a site a gradient or an asymmetry that the structure's symmetry forbids. Where it makes a site's atoms differ, the largest is given. An NQR line leaves out the hyperfine field of that order, which would split it.", "The remaining notes are on the crystal's structure and ground state.", "In our tests on ten oxides and oxychlorides of divalent Cu, the gap in r²SCAN with a U missed measured ones by 0.4 eV on average, and was from 1.0 too narrow to 0.4 too wide.", "r²SCAN+U can choose the wrong magnetic order, or give one to a crystal that really has none.", "Where Cu is beyond divalent, the gap and the moments can be false: r²SCAN with a U gave both to LaCuO₃, whose films are paramagnetic metals (Wang et al., arXiv:2504.07369, 2025)."], "caution": "The crystal's structure or ground state is in some doubt; see the notes after the results.", "values": {"sites": {"Cu1": {"Vzz_1e21_V_per_m2": 0.0}, "Cu2": {"Vzz_1e21_V_per_m2": -0.54, "asymmetry": 0.0, "Vzz_axis": "along ⟨111⟩", "isotope": "63Cu", "quadrupole_coupling_size_MHz": 2.85, "highest_NQR_line_MHz": 1.42}, "Fe": {"Vzz_1e21_V_per_m2": 0.0}, "O1": {"Vzz_1e21_V_per_m2": 2.05, "asymmetry": 0.0, "isotope": "17O", "quadrupole_coupling_size_MHz": 1.27, "highest_NQR_line_MHz": 0.381}, "O2": {"Vzz_1e21_V_per_m2": 1.68, "asymmetry": 0.0, "isotope": "17O", "quadrupole_coupling_size_MHz": 1.04, "highest_NQR_line_MHz": 0.311}}}, "structure": {"cell": {"a": 8.265}, "sites": [["Cu", "4a", 0, 0, 0], ["Cu", "16e", 0.626, 0.626, 0.626], ["Fe", "4c", 0.25, 0.25, 0.25], ["O", "16e", 0.3818, 0.3818, 0.3818], ["O", "16e", 0.864, 0.864, 0.864]], "relaxed_in": "r²SCAN+U (U = 3 eV on Cu and 2.5 eV on Fe)", "starting_structure": "a calculated one from the Alexandria database"}, "ground_state": {"method": "r²SCAN+U", "program": "dft", "energy_above_hull_meV_per_atom": 84, "magnetic_order": "ferrimagnetic"}, "notes_on_the_results": {"notes": ["By Löwdin's projections, Cu2's d orbitals hold 9.11 electrons, and dxy + dx²−y² − (dxz + dyz)/2 − dz² is +0.01, with z along the axis of Vzz. These counts move charge from anions to cations, so they compare only between sites with like neighbours, and to about 0.03 electron. A positive imbalance makes Vzz more positive, but uneven p orbitals, which aren't counted, often outweigh it.", "The remaining notes are on the crystal's structure and ground state.", "The electrons with a U may settle in several states, and this is the lowest that a search found in this cell."]}, "run_times": {"this_property": ["r²SCAN+U single point with electric field gradients (14 atoms, 7×7×7 k-mesh, spin-polarised): 41 s on 4 vCPUs (AMD EPYC).", "r²SCAN+U single point (14 atoms, 7×7×7 k-mesh, spin-polarised): 47 s on 4 vCPUs (AMD EPYC).", "Together these used 5.9 vCPU-minutes."]}}